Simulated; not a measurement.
{"formula": "Li6Nd(BO3)3", "space_group": "P2_1/c", "property": "Bader charges", "method": {"name": "r²SCAN, with Bader's analysis of the density", "program": "our DFT code", "known_error": "In our tests on ten compounds of lanthanides with 4f in the core, our DFT code's charge on the lanthanide was 0.03 to 0.08 e higher than VASP's, and no other element's differed by more."}, "notes": ["Sites are numbered by element in the order of the structure's list, and are given only where an element's atoms differ by 0.05 e or more.", "A Bader charge is not an oxidation state: in a salt it's usually smaller, and in an alloy it also counts how the atoms share the space.", "Our own script averages the atoms' charges, and gives any maximum of the density on a bond between two like atoms of a non-metal or metalloid to those atoms.", "The remaining notes are on the crystal's structure and ground state.", "Nd is calculated as trivalent, with its 4f electrons held in the core, so their moment and levels are left out. Its PAW file is pslibrary's, regenerated with an added f projector that was set by agreement with VASP.", "The gap in r²SCAN is usually too narrow, but the 4f levels that are left out, above all Pr's and Tb's, can really lie inside a wide gap, and make the real one narrower still."], "structure": {"cell": {"a": 7.275, "b": 16.527, "c": 6.746, "beta": 105.52}, "sites": [["Li", "4e", 0.0469, 0.0295, 0.1704], ["Li", "4e", 0.0564, 0.7029, 0.0523], ["Li", "4e", 0.1925, 0.5341, 0.0551], ["Li", "4e", 0.2119, 0.2052, 0.8681], ["Li", "4e", 0.3598, 0.0504, 0.9221], ["Li", "4e", 0.4282, 0.0028, 0.3249], ["Nd", "4e", 0.4193, 0.6893, 0.8483], ["B", "4e", 0.0559, 0.6129, 0.6869], ["B", "4e", 0.2097, 0.1183, 0.4963], ["B", "4e", 0.4172, 0.6335, 0.3385], ["O", "4e", 0.0343, 0.086, 0.4112], ["O", "4e", 0.0692, 0.6953, 0.7213], ["O", "4e", 0.1068, 0.0753, 0.9247], ["O", "4e", 0.2183, 0.5668, 0.7704], ["O", "4e", 0.2324, 0.1997, 0.5497], ["O", "4e", 0.3416, 0.6821, 0.1692], ["O", "4e", 0.3738, 0.0713, 0.5366], ["O", "4e", 0.4174, 0.5518, 0.3242], ["O", "4e", 0.4987, 0.172, 0.9759]], "relaxed_in": "r²SCAN", "starting_structure": "a calculated one from the Materials Project"}, "values": {"mean_charges_e": {"Li": 0.9, "Nd": 2.26, "B": 2.4, "O": -1.65}, "charges_of_unlike_sites_e": {"O1": -1.68, "O2": -1.64, "O3": -1.69, "O4": -1.65, "O5": -1.65, "O6": -1.6, "O7": -1.65, "O8": -1.69, "O9": -1.62}, "mean_basin_volumes_Å3": {"Li": 3.1, "Nd": 15.8, "B": 1.7, "O": 17.3}}, "ground_state": {"method": "r²SCAN", "program": "our DFT code", "energy_above_hull_meV_per_atom": 6, "magnetic_order_without_4f_moments": "none"}, "run_times": {"this_property": ["Our DFT code, r²SCAN single point with Bader charges (76 atoms, 60 k-points): 2.0 min on 16 vCPUs (Intel Xeon)."]}}